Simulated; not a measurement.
{"formula": "C7H4N2F2", "space_group": "P-1", "property": "effective masses", "method": {"name": "r²SCAN+rVV10 without spin–orbit coupling or phonons, as the bare bands' conductivity masses, averaged over each edge's carriers at 300 K", "program": "The DFT code and BoltzTraP2 26.3.1"}, "notes": ["A carrier's mass is the harmonic mean over directions.", "The distance to the next band is the least at one k-point, among the states within 0.1 eV of the edge.", "A density-of-states mass gives the effective density of states at 300 K, and can lie under the conductivity mass where a band isn't parabolic.", "Values are capped at 50 mₑ. A heavier mass is only rough, and the interpolation's noise can make it far too light.", "Coordinates of k are in the reciprocal axes of the conventional cell.", "The remaining notes are on the crystal's structure and ground state.", "In a crystal of molecules, the gap in r²SCAN+rVV10 was typically 35 to 45% narrower than by G₀W₀ in our tests."], "structure": {"cell": {"a": 3.879, "b": 6.536, "c": 12.813, "alpha": 103.44, "beta": 96.57, "gamma": 92.96}, "sites": [["C", "2i", -0.005, 0.3705, 0.178], ["C", "2i", 0.0673, 0.6384, 0.3423], ["C", "2i", 0.1168, 0.2311, 0.7124], ["C", "2i", 0.1236, 0.4347, 0.2872], ["C", "2i", 0.2038, 0.7143, 0.4536], ["C", "2i", 0.236, 0.3143, 0.8211], ["C", "2i", 0.4362, 0.1889, 0.8887], ["H", "2i", 0.0374, 0.2152, 0.1317], ["H", "2i", 0.1654, 0.0727, 0.6716], ["H", "2i", 0.2666, 0.3312, 0.3279], ["H", "2i", 0.3381, 0.7204, 0.0594], ["N", "2i", 0.1826, 0.508, 0.8755], ["N", "2i", 0.3203, 0.7754, 0.5434], ["F", "2i", 0.2225, 0.1224, 0.9549], ["F", "2i", 0.4639, 0.9892, 0.1762]], "relaxed_in": "r²SCAN+rVV10", "starting_structure": "a measured one from the Crystallography Open Database"}, "values": {"electron_mass_mₑ": 8.2, "electron_masses_by_direction_mₑ": {"at 5° from c": 4.6, "at 31° from [110]": 9.6, "at 8° from [1−10]": 24}, "electron_density_of_states_mass_mₑ": 9.0, "effective_density_of_conduction_states_at_300_K_per_cm3": 6.8e+20, "conduction_bottom_at": "zone-boundary point k = (0.5, 0, 0)", "distance_to_the_next_conduction_band_eV": 0.03, "hole_mass_mₑ": 27, "hole_masses_by_direction_mₑ": {"at 8° from the normal to the bc plane": 12, "at 7° from c": 47, "at 7° from the normal to the ac plane": "over 50"}, "hole_density_of_states_mass_mₑ": 15, "effective_density_of_valence_states_at_300_K_per_cm3": 1.5e+21, "valence_top_at": "zone-boundary point k = (0, 0, 0.5)", "distance_to_the_next_valence_band_eV": 0.24}, "ground_state": {"method": "r²SCAN+rVV10", "program": "dft", "energy_above_hull_meV_per_atom": 361, "magnetic_order": "none"}, "notes_on_the_results": {"notes": ["Holes, whose edge lies at the zone-boundary point k = (0, 0, 0.5): 12.5 mₑ at 8° from the normal to the bc plane, 46.7 at 7° from c and 87 at 7° from the normal to the ac plane, with a harmonic mean of 26.6. Their density-of-states mass, with all bands and valleys, is 15.3 mₑ. At the edge's own wavevector, the next band lies 0.57 eV lower. Among the states within 0.1 eV of the edge, that vertical distance falls to about 0.24 eV.", "The remaining notes are on the crystal's structure and ground state.", "Its volume ends 8% smaller than in the measured structure from which it began. The calculation leaves out thermal and zero-point expansion."], "on_the_method": {"known_error": "We have no test on crystals of molecules or on bands as narrow as its electrons' and holes', whose masses depend strongly on the functional, and whose real carriers often hop as small polarons."}}, "run_times": {"this_property": ["r²SCAN+rVV10 single point with band energies, 5 runs (30 atoms, 36 k-points): from 5 s (bands at 1 k-point) to 19 s (bands at 320 k-points) on 16 vCPUs (AMD EPYC), summing to 69 s.", "BoltzTraP2, band interpolation and Boltzmann transport (30 atoms, 4 bands, 370 irreducible k-points): 5 s on 4 vCPUs (AMD EPYC).", "Together these used 19 vCPU-minutes."]}}